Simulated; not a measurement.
{"formula": "PrY3S6", "space_group": "P2_1/m", "property": "dielectric response", "method": {"name": "r²SCAN perturbation theory, at 0 K", "program": "our DFT code", "known_error": "In our tests against measurements, in r²SCAN, electronic permittivities of main-group and closed-shell compounds were typically 4% too high (65 crystals), and static ones under 20 were 4% off (85, mostly measured at room temperature), but no tested crystal had 4f in the core without being an oxide."}, "notes": ["In our tests on crystals that have gaps under 1.5 eV and no Pb or Bi, the electronic permittivity was up to 40% off.", "The indices and the reflectance, at normal incidence, hold well below the gap and above the vibrations, and the polarisability is by Clausius and Mossotti's relation. A single permittivity is a mean over directions, and the single index and the reflectance follow from the mean electronic permittivity. The principal indices are listed lowest first, and the birefringence is their spread.", "Tensors have x along a and y in the plane of a and b, and a Born tensor is that of the atom at its site's listed position, with a row for each direction of the field. An element's sites are numbered in the structure's order.", "The listed frequencies are harmonic, at Γ and transverse, with each degenerate set given once. Stability away from Γ wasn't calculated.", "The remaining notes are on the crystal's structure and ground state.", "Pr is calculated as trivalent, with its 4f electrons held in the core, so their moment and levels are left out. Its PAW file is pslibrary's, regenerated with an added f projector that was set by agreement with VASP.", "The gap in r²SCAN is typically 20 to 30% too narrow, by our tests."], "caution": "Some of these results are doubtful; see the notes after them.", "structure": {"cell": {"a": 11.099, "b": 4.003, "c": 11.377, "beta": 108.72}, "sites": [["Pr", "2e", 0.0493, 0.25, 0.1947], ["Y", "2e", 0.1616, 0.25, 0.5867], ["Y", "2e", 0.441, 0.25, 0.3325], ["Y", "2e", 0.6803, 0.25, 0.0023], ["S", "2e", 0.118, 0.25, 0.963], ["S", "2e", 0.3951, 0.25, 0.5586], ["S", "2e", 0.4774, 0.25, 0.1114], ["S", "2e", 0.7349, 0.25, 0.7723], ["S", "2e", 0.8038, 0.25, 0.2515], ["S", "2e", 0.9181, 0.25, 0.5937]], "relaxed_in": "r²SCAN", "starting_structure": "a calculated one from the Materials Project"}, "values": {"static_permittivity": 15.4, "electronic_permittivity": 6.27, "ionic_permittivity": 9.1, "refractive_index": 2.5, "principal_refractive_indices": [2.476, 2.513, 2.52], "birefringence": 0.044, "reflectance_below_the_gap": 0.184, "electronic_polarisability_Å3_per_formula_unit": 36.4, "static_permittivity_tensor": [[14.2, 0, 0.2], [0, 16.7, 0], [0.2, 0, 15.2]], "electronic_permittivity_tensor": [[6.15, 0, -0.07], [0, 6.32, 0], [-0.07, 0, 6.33]], "born_charges_e": [{"site": "Pr", "mean": 3.9, "tensor": [[3.76, 0, -0.17], [0, 4.07, 0], [-0.34, 0, 3.88]]}, {"site": "Y1", "mean": 3.88, "tensor": [[3.86, 0, -0.28], [0, 4.26, 0], [-0.08, 0, 3.52]]}, {"site": "Y2", "mean": 3.92, "tensor": [[3.08, 0, 0.34], [0, 4.13, 0], [0.1, 0, 4.54]]}, {"site": "Y3", "mean": 3.74, "tensor": [[3.9, 0, 0.1], [0, 3.61, 0], [0.4, 0, 3.71]]}, {"site": "S1", "mean": -2.53, "tensor": [[-2.32, 0, -0.31], [0, -2.97, 0], [-0.33, 0, -2.31]]}, {"site": "S2", "mean": -2.67, "tensor": [[-3.17, 0, -0.05], [0, -2.37, 0], [-0.02, 0, -2.48]]}, {"site": "S3", "mean": -2.48, "tensor": [[-2.57, 0, 0.41], [0, -2.3, 0], [0.24, 0, -2.55]]}, {"site": "S4", "mean": -2.6, "tensor": [[-2.75, 0, -0.44], [0, -3.0, 0], [-0.22, 0, -2.07]]}, {"site": "S5", "mean": -2.55, "tensor": [[-1.87, 0, 0.21], [0, -2.53, 0], [0.24, 0, -3.24]]}, {"site": "S6", "mean": -2.61, "tensor": [[-1.93, 0, 0.19], [0, -2.9, 0], [0.01, 0, -2.99]]}], "infrared_active_frequencies_cm-1": [52, 75, 77, 82, 85, 116, 140, 149, 162, 183, 188, 189, 193, 204, 211, 215, 218, 230, 236, 237, 248, 256, 276, 292, 303, 309, 332], "permittivity_that_each_adds": [0.0, 0.0, 0.04, 0.01, 0.02, 0.01, 0.03, 0.25, 0.39, 0.79, 0.86, 0.66, 1.92, 0.49, 0.55, 1.15, 0.01, 0.1, 0.93, 0.25, 0.21, 0.16, 0.0, 0.02, 0.0, 0.13, 0.12], "other_optical_frequencies_cm-1": [74, 75, 79, 88, 89, 96, 99, 116, 137, 149, 155, 166, 191, 202, 205, 212, 218, 223, 223, 225, 233, 246, 248, 250, 252, 269, 295, 305, 336, 347], "highest_polar_longitudinal_frequency_cm-1": 362}, "ground_state": {"method": "r²SCAN", "program": "our DFT code", "energy_above_hull_meV_per_atom": 0, "magnetic_order_without_4f_moments": "none"}, "notes_on_the_results": {"notes": ["The least direct gap is only 1.37 eV in r²SCAN, whose gaps are usually too narrow, so the electronic permittivity and the figures that grow with it may be too large. In our tests r²SCAN's ε∞ was 7% above measurement in GaAs, but 29% in Cu₂O, whose band edge has d states.", "Of the 9.10 that the ions add to the mean permittivity, 1.92 comes from the vibration at 193 cm⁻¹ (kinetic energy 77% S and 19% Y), 1.15 from that at 215 cm⁻¹ (79% S and 21% Y) and 0.93 from that at 236 cm⁻¹ (78% S and 22% Y). The lowest vibration that adds 0.1 or more is at 149 cm⁻¹ (59% Y, 27% S and 14% Pr), and adds 0.25. The polar vibrations' mean frequency, weighted by what each adds and taken over inverse squares, is 200 cm⁻¹. That leaves out those under 139 cm⁻¹, which together add only 0.08.", "The lowest optical vibration's kinetic energy is 66% Y and 30% S, and the highest one's 88% S and 10% Y.", "The structure's symmetry forbids piezoelectricity."]}, "run_times": {"this_property": ["Our DFT code, r²SCAN DFPT Γ-point phonons, permittivity and Born charges with their ground state (20 atoms, 48 k-points, 336-point k-mesh for the field's response in a reduced basis): 24 min on 16 vCPUs (AMD EPYC)."]}}